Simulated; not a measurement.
{"formula": "Au3SnP7", "space_group": "P2_1/m", "property": "effective masses", "method": {"name": "r²SCAN without spin–orbit coupling or phonons, as the bare bands' conductivity masses, averaged over each edge's carriers at 300 K", "program": "The DFT code and BoltzTraP2 26.3.1"}, "notes": ["A carrier's mass is the harmonic mean over directions.", "The distance to the next band is the least at one k-point, among the states within 0.1 eV of the edge.", "Coordinates of k are in the reciprocal axes of the conventional cell."], "caution": "Some of these results are doubtful; see the notes after them.", "values": {"electron_mass_mₑ": 0.28, "electron_masses_by_direction_mₑ": {"at 5° from the normal to the ab plane": 0.14, "along b": 0.31, "at 5° from a": 2.7}, "electron_density_of_states_mass_mₑ": 0.66, "effective_density_of_conduction_states_at_300_K_per_cm3": 1.4e+19, "conduction_bottom_at": "zone-boundary point k = (0, 0, 0.5)", "distance_to_the_next_conduction_band_eV": 0.42, "hole_mass_mₑ": 0.4, "hole_masses_by_direction_mₑ": {"along b": 0.2, "at 5° from a": 0.6, "at 5° from the normal to the ab plane": 1.3}, "hole_density_of_states_mass_mₑ": 0.8, "effective_density_of_valence_states_at_300_K_per_cm3": 1.8e+19, "valence_top_at": "near k = (0.5, 0, −0.36)", "distance_to_the_next_valence_band_eV": 0.11}, "structure": {"cell": {"a": 6.331, "b": 11.06, "c": 6.449, "beta": 108.72}, "sites": [["Au", "2e", 0.0715, 0.25, 0.3157], ["Au", "4f", 0.3146, 0.6, 0.6881], ["Sn", "2e", 0.69, 0.25, 0.9585], ["P", "2e", 0.2635, 0.25, 0.7146], ["P", "4f", 0.1653, 0.0788, 0.8337], ["P", "4f", 0.2004, 0.5882, 0.2908], ["P", "4f", 0.2812, 0.0917, 0.195]], "relaxed_in": "r²SCAN", "starting_structure": "a calculated one from the Materials Project"}, "ground_state": {"method": "r²SCAN", "program": "dft", "energy_above_hull_meV_per_atom": 0, "magnetic_order": "none"}, "notes_on_the_results": {"notes": ["The gap of these bands, 0.12 eV, is well under HSE06's with spin–orbit coupling, 0.47, so a light band's mass is probably too light.", "The remaining notes are on the crystal's structure and ground state.", "In r²SCAN, a gap as narrow as this crystal's is often half the real one, or less."], "on_the_method": {"known_error": "These bands' gap is far from HSE06's, which our tests don't cover, and a light band's mass can then be off by a factor of two or more."}}, "run_times": {"this_property": ["r²SCAN single point with band energies, 6 runs (22 atoms, 48 k-points): from 13 s (bands at 44 k-points) to 48 s (bands at 320 k-points) on 16 vCPUs (AMD EPYC), summing to 3.3 min.", "r²SCAN single point with band energies (22 atoms, 48 k-points, bands at 2 k-points): 17 s on 4 vCPUs (AMD EPYC).", "BoltzTraP2, band interpolation and Boltzmann transport (22 atoms, 4 bands, 800 irreducible k-points): 25 s on 4 vCPUs (AMD EPYC).", "Together these used 56 vCPU-minutes."]}}